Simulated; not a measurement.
{"formula": "Zn8Se7S", "space_group": "F-43m", "property": "point defect", "of": {"defect": "Se vacancy", "site": ["Se", "4a", 0, 0, 0]}, "method": {"name": "HSE06 supercell at one k-point, with the atoms relaxed from where r²SCAN left them after a search in PBEsol, and corrected for its size, with r²SCAN's changes of energy in a larger supercell of 128 atoms", "program": "VASP 6.6.1, with our DFT code for the band gap and the permittivities, and pydefect 0.10.1 for the correction", "known_error": "Seven anion vacancies' levels were 0.5 eV from measured ones on average; those tests had no larger supercell and no relaxation in the hybrid."}, "notes": ["An element's sites are numbered in the order in which the structure lists them.", "The remaining notes are on the crystal's structure and ground state.", "The gap in r²SCAN is typically 20 to 30% too narrow, by our tests."], "caution": "Some of these results are doubtful; see the notes after them.", "structure": {"cell": {"a": 11.264}, "sites": [["Zn", "16e", 0.1252, 0.1252, 0.1252], ["Zn", "16e", 0.6216, 0.6216, 0.6216], ["Se", "4a", 0, 0, 0], ["Se", "24g", 0.5006, 0.25, 0.25], ["S", "4b", 0.5, 0.5, 0.5]], "relaxed_in": "r²SCAN", "starting_structure": "an ordered model of a disordered alloy, made by putting other elements into a structure from the Materials Project or the Crystallography Open Database and relaxing it with the learned potential PET-OMat"}, "values": {"host_band_gap_eV": 2.46, "stable_charges": [2, 0], "further_charges_may_be_stable": true, "transition_levels": [{"charges": "+2/0", "above_valence_band_eV": 1.44, "below_conduction_band_eV": 1.02}]}, "ground_state": {"method": "r²SCAN", "program": "our DFT code", "energy_above_hull_meV_per_atom": 5, "magnetic_order": "none"}, "notes_on_the_results": {"notes": ["Charges from +2 to 0 were calculated, in a supercell of 64 atoms whose images lie 11.3 Å apart. There, at one mean-value k-point, away from Γ, VASP relaxed 14 defect structures with PBEsol, and then, with r²SCAN, the best at each charge that the defect held. A relaxation stops, often at its first step in the second functional, once it is predicted to gain under 4 meV more in the first or 8 meV in the second, and that gain is counted. One that runs out of steps may have up to 50 meV left. The size correction (after Kumagai and Oba) uses a static permittivity of 9.4. Each of two sites of Se had its own search through the charges. The numbers here are for the site Se1, on which the defect costs least in r²SCAN, to within 0.1 eV, in mid-gap.", "VASP then relaxed the perfect cell and two of the defect's structures in HSE06, on the same lattice. The perfect cell's atoms moved by up to 0.01 Å, which gained 0.00 eV, and the defect's structures were given the same moves beforehand. The valence-band top is the perfect cell's highest level, moved by r²SCAN's step from its k-point to the true top. The gap of 2.46 eV is HSE06's by our DFT code on r²SCAN's structure, less the 0.01 eV by which relaxing narrowed it at the cell's k-point.", "With r²SCAN, VASP also relaxed the states that are stable or nearly so in a larger supercell, of 128 atoms whose images lie 15.9 Å apart, and corrected them likewise. That changed their energies by 0.00 eV at +2 and +0.04 eV at 0. HSE06 wasn't run in that cell, and its energies at those charges are given the same changes.", "As the Fermi level rises through the gap, the defect's charge seems to go from +2 to 0. (+2/0) lies 1.44 eV above the valence-band top and 1.02 eV below the conduction-band bottom. It takes more than one electron at once (negative U), and there the charge +1 lies 0.93 eV higher by a hydrogen-like estimate. No negative state was found to be stable in the gap.", "Counting from the valence-band top, the study from r²SCAN's energies, in HSE06's gap of 2.47 eV on r²SCAN's structure, has (+2/0) at 1.39 eV.", "At a charge of +2, its 4 nearest Zn (at first 2.45 Å away) move about 0.6 Å outwards. At a charge of 0, its 4 nearest Zn (at first 2.45 Å away) move by up to 0.6 Å outwards and 0.6 Å inwards.", "The defect's own relaxation in HSE06 gained 0.01 eV at +2 and 0.01 eV at 0.", "No run was made at a negative charge, since the search stops where PBEsol shows no level of the defect's own for more electrons, so such a state isn't ruled out.", "The levels on the other site are only for information, and are from r²SCAN's energies in the first supercell, counted from HSE06's valence-band top. On Se2 it costs 0.12 eV more in mid-gap, and has (+2/0) at 1.35 eV.", "The study in r²SCAN has these doubts, which the hybrid hasn't tested. A separate search, for the crystal's doping limits, found this defect lower in the first supercell, with a formation energy at the valence-band top of 6.81 eV at a charge of −2, though perhaps on another site. So a stable charge or a level may be missing or wrong here.", "HSE06 often makes so wide a gap too narrow, by a few tenths of an eV or, in the widest, by over 2 eV, so levels may lie further from one edge or both than is given, and one just inside the true gap may be missed."]}, "run_times": {"this_property": ["Our DFT code, r²SCAN single point (16 atoms, 3×3×3 k-mesh): 11 s on 4 vCPUs (AMD EPYC).", "Our DFT code, HSE06 single point with band energies (16 atoms, 3×3×3 k-mesh, bands at 1 k-point): 40 s on 16 vCPUs (AMD EPYC).", "Our DFT code, r²SCAN single point with band energies (16 atoms, 4×4×4 k-mesh, bands at 4 k-points): 17 s on 4 vCPUs (AMD EPYC).", "Our DFT code, r²SCAN DFPT Γ-point phonons, permittivity and Born charges with their ground state (16 atoms, 4×4×4 k-mesh, further k-points of its own for the field's response): 63 s on 16 vCPUs (AMD EPYC).", "pydefect, finite-size charge corrections, 13 runs: 2 to 3 s each on 4 vCPUs, summing to 32 s.", "Its runs, timed or not, include those on the perfect crystal, and the semilocal search for the defect's structures."]}}